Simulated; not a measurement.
{"material": "amorphous Ge₁₅Se₆₇Te₁₈", "family": "infrared chalcogenide glasses", "design": {"base": "Se", "second": "Te", "second_percent": 18, "third": "Ge", "third_percent": 15, "fourth": null, "fourth_percent": 0}, "nominal_atomic_percent": {"Ge": 15.0, "Se": 67.0, "Te": 18.0}, "method": "One cell of this glass, which learned potentials quenched from the melt and DFT then relaxed. One cell's values scatter about the glass's. The melts were cooled under a load, which was chosen to bring six trial glasses near their measured densities. So fast a quench leaves more disorder than a real glass has, and the composition may really crystallise or unmix. The cells were relaxed in r²SCAN+rVV10 at one k-point, without spin, first by VASP and then more tightly by our DFT code, which moved this cell's atoms by up to 1.09 Å. The density, the neighbours, the spectrum and HSE06's levels are our DFT code's, of the cells as it left them. The moduli, the formation energy and any dielectric constant are VASP's, of the cells as VASP had left them. A cell counts as relaxed if no force is over 0.15 eV/Å. A learned potential proposes how the ions follow a strain or a field, and directions in which it slides are pinned. That can leave one cell's modulus a fifth too high. The moduli are Voigt's averages, an upper bound. Neighbours are counted within 0.4 Å of the sum of their covalent radii but not across four-membered rings, and their means are over the atoms. The mean bond length averages each kind of bond's median. The formation energy is from the elements' crystals and molecules, whose runs had their own cutoff and k-meshes, with no correction. The electrons' responses are plain r²SCAN's. The spectrum is our DFT code's, of independent electrons on a 2×2×2 mesh, with the empty bands raised by HSE06's shift. Tauc's line is fitted where α is 100,000 to 400,000 per cm. The index is at 1550 nm, from that spectrum alone. The index leaves out the defects' absorption, below the Tauc gap or under 0.25 eV in r²SCAN. From that cut up to the foot of the range of Tauc's fit, or to 0.2 eV above the cut if that is higher, ε₂ is capped by a curve of Tauc's form, (1 − cut/E)², which is scaled to meet the spectrum there, so that ε₂ falls to zero with no step. That shape is a choice. The cut, and the share of ε₂ that the cap keeps, are the whole glass's. A nearly gapless cell's index can be a fifth from the others'. In plain r²SCAN this cell's gap is 0.66 eV at Γ, but 0.56 eV on the spectrum's mesh, so a gap at Γ overstates its band gap.", "check_against_measurements": {"summary": "Against measurements on chalcogenide films and glasses, this method's mean error, and its root-mean-square error in a change, were: density 3% low and 4% (32 cases, and 1 with no value); Young's modulus 14% low and 20% (32 cases); index 7% high and 11% (18 cases); dielectric constant κ 4% high and 24% (8 cases, and 2 with no value); Tauc gap 22% low and 29% (27 cases). Over amorphous materials of all sorts, they were 1% high and 2% for 50 bond lengths, and 1% high and 13% for 53 coordination numbers. Between like materials the Tauc gap did no better than predicting no change. There were too few cases to judge dielectric constant κ. No formation energy or thermal conductivity was compared. The check didn't have the cap on the spectrum, or our DFT code's relaxation, spectra and levels, so the errors with those are untested.", "properties": {"density": {"bar": "met", "least_change_taken_as_resolved": "10%"}, "Young's modulus": {"bar": "missed, with an error in a change of 20%, against a bar of 13% and 44% for predicting no change", "least_change_taken_as_resolved": "22%"}, "refractive index": {"bar": "missed, with an error in a change of 11%, against a bar of 3.5% and 22% for predicting no change", "least_change_taken_as_resolved": "13%"}, "mean bond length": {"bar": "missed, with an error in a change of 2.7% among films, against a bar of 2% and 22% for predicting no change", "least_change_taken_as_resolved": "4%"}, "mean coordination number": {"bar": "missed, with an error in a change of 13% (15% among films), against a bar of 10% and 69% for predicting no change", "least_change_taken_as_resolved": "17%"}}, "failed": {"Tauc gap, between like materials": "an error in a change of 29%, against a bar of 9% and 24% for predicting no change"}}, "atoms_in_the_cell": {"Ge": 15, "Se": 67, "Te": 18}, "density_g_per_cm3": 4.409, "youngs_modulus_gpa": null, "mean_coordination": 2.3, "mean_bond_length_angstrom": 2.445, "formation_energy_ev_per_atom": -0.038, "static_dielectric_constant": 11.448, "refractive_index": 2.816, "tauc_gap_ev": 1.189, "bulk_modulus_gpa": null, "shear_modulus_gpa": null, "electronic_dielectric_constant": 7.726, "hse06_gap_between_levels_at_gamma_ev": 1.078, "failures": [], "structure_from_the_learned_potential": {"cubic_cell_side_angstrom": 14.788, "positions_angstrom": {"Ge": [[9.542, 14.237, 9.327], [14.367, 3.332, 8.741], [8.892, 8.279, 7.311], [12.665, 10.511, 2.7], [9.997, 8.678, 4.051], [5.349, 1.541, 4.338], [1.494, 4.657, 1.046], [3.524, 4.683, 3.395], [3.506, 14.311, 6.746], [7.361, 14.147, 12.013], [7.714, 3.92, 0.272], [12.935, 6.251, 14.509], [2.655, 12.293, 4.17], [14.591, 3.993, 12.666], [8.218, 6.553, 13.477]], "Se": [[10.074, 0.603, 7.325], [1.563, 3.138, 14.023], [4.025, 9.927, 1.171], [10.386, 9.705, 6.173], [10.016, 11.934, 8.828], [3.189, 5.845, 5.431], [11.479, 4.751, 10.499], [7.055, 10.086, 2.753], [2.15, 9.252, 6.631], [9.307, 2.722, 8.057], [1.351, 10.662, 3.127], [12.56, 4.01, 13.87], [13.409, 7.444, 12.498], [10.768, 11.128, 10.849], [6.382, 9.65, 0.569], [2.724, 8.695, 14.529], [13.355, 3.409, 4.219], [6.798, 9.44, 7.266], [1.951, 0.45, 10.142], [6.658, 7.665, 12.049], [1.536, 13.203, 6.079], [11.145, 3.044, 4.92], [4.502, 11.14, 5.133], [13.454, 10.562, 8.298], [13.185, 10.976, 10.571], [2.983, 14.057, 2.558], [9.497, 12.744, 4.859], [7.688, 8.1, 3.889], [8.938, 0.985, 12.771], [13.384, 8.258, 8.008], [12.964, 12.798, 3.376], [10.346, 10.265, 2.33], [3.876, 14.353, 9.099], [0.547, 6.175, 12.014], [3.497, 5.933, 1.369], [5.72, 3.744, 3.462], [5.223, 14.642, 2.628], [3.545, 1.763, 5.856], [7.359, 1.135, 5.521], [5.591, 7.555, 7.983], [5.459, 13.085, 6.097], [11.062, 7.342, 0.673], [14.681, 6.386, 1.332], [1.7, 4.22, 8.236], [8.622, 4.295, 12.894], [1.759, 3.181, 2.916], [14.287, 2.36, 10.979], [7.811, 11.922, 12.703], [5.639, 2.748, 0.233], [4.986, 4.957, 9.828], [7.357, 6.19, 0.886], [12.653, 4.908, 8.269], [0.93, 7.689, 7.892], [9.335, 2.803, 1.612], [9.734, 8.082, 9.546], [13.81, 10.746, 0.606], [5.143, 14.636, 12.687], [11.804, 12.953, 5.372], [11.9, 11.125, 14.081], [0.397, 13.483, 10.416], [8.722, 6.144, 6.327], [10.027, 8.068, 13.386], [2.266, 10.354, 12.859], [13.542, 8.857, 4.142], [9.155, 14.474, 3.306], [7.232, 14.441, 9.668], [5.33, 10.682, 10.134]], "Te": [[5.892, 5.914, 6.056], [14.16, 1.236, 7.181], [13.155, 14.167, 8.857], [2.989, 3.47, 10.432], [5.427, 2.401, 12.52], [2.936, 11.28, 9.542], [6.803, 2.571, 7.584], [9.506, 4.473, 3.607], [11.88, 6.889, 3.727], [10.993, 0.505, 11.189], [10.847, 13.438, 14.365], [14.42, 5.098, 5.851], [1.768, 9.018, 10.631], [4.725, 6.067, 12.154], [9.254, 5.595, 9.858], [5.265, 11.231, 12.654], [8.547, 13.293, 1.101], [2.47, 8.474, 4.208]]}}, "structure_relaxed_by_dft": {"cubic_cell_side_angstrom": 14.84, "positions_angstrom": {"Ge": [[9.646, 14.608, 9.223], [14.593, 3.358, 8.976], [9.099, 8.557, 7.441], [12.725, 10.523, 2.535], [10.036, 8.841, 4.01], [5.358, 1.344, 4.4], [1.42, 4.714, 1.165], [3.57, 4.612, 3.489], [3.406, 14.197, 6.862], [7.536, 14.026, 12.085], [7.597, 4.021, 0.121], [12.898, 6.323, 14.573], [2.705, 12.124, 4.313], [14.587, 4.02, 12.838], [8.232, 6.602, 13.374]], "Se": [[9.821, 1.664, 7.778], [1.459, 3.139, 14.24], [4.017, 9.784, 1.243], [10.564, 9.839, 6.137], [10.397, 12.68, 8.021], [3.572, 5.725, 5.586], [10.933, 4.692, 10.456], [7.036, 10.261, 2.839], [2.325, 9.112, 6.83], [8.219, 2.88, 8.953], [1.373, 10.468, 3.324], [12.502, 4.071, 13.934], [13.422, 7.406, 12.512], [10.54, 11.289, 9.887], [6.384, 9.874, 0.631], [2.829, 8.567, 14.545], [13.011, 3.26, 4.393], [6.895, 9.456, 7.303], [2.027, 0.32, 10.409], [6.755, 7.686, 11.837], [1.483, 13.033, 6.177], [10.755, 3.227, 4.956], [4.541, 11.047, 5.348], [13.706, 10.75, 8.125], [12.896, 11.071, 10.316], [3.106, 13.871, 2.695], [9.906, 13.329, 4.837], [7.736, 8.244, 3.881], [9.078, 0.886, 12.78], [13.514, 8.503, 7.639], [13.226, 12.812, 3.02], [10.358, 10.507, 2.374], [3.863, 14.275, 9.197], [0.563, 6.174, 12.224], [3.478, 5.9, 1.488], [5.65, 3.484, 3.354], [5.36, 14.407, 2.77], [3.408, 1.515, 5.773], [7.322, 1.223, 5.731], [5.847, 7.47, 8.013], [5.425, 13.059, 6.267], [11.017, 7.447, 0.637], [14.675, 6.477, 1.327], [1.829, 4.41, 8.587], [8.609, 4.306, 12.827], [1.582, 3.364, 3.153], [14.341, 2.367, 11.159], [7.931, 11.8, 12.815], [5.599, 2.718, 0.072], [5.164, 4.734, 9.76], [7.22, 6.301, 0.682], [12.913, 4.828, 8.072], [0.88, 7.666, 8.013], [9.296, 3.055, 1.5], [9.855, 8.329, 9.673], [13.785, 10.576, 0.39], [5.276, 14.521, 12.691], [12.264, 13.329, 5.08], [11.819, 11.01, 13.995], [0.439, 13.499, 10.757], [9.134, 6.23, 6.766], [10.047, 8.105, 13.335], [2.228, 10.342, 13.041], [13.545, 8.903, 4.059], [9.376, 0.003, 3.113], [7.419, 14.116, 9.721], [5.353, 10.583, 10.219]], "Te": [[6.237, 5.807, 6.113], [14.694, 1.214, 7.483], [13.434, 14.171, 8.965], [3.18, 3.345, 10.594], [5.603, 2.225, 12.415], [2.975, 11.181, 9.622], [5.993, 2.241, 7.71], [9.372, 4.75, 3.439], [11.822, 6.983, 3.598], [11.144, 0.364, 11.233], [10.864, 13.356, 14.232], [14.228, 5.013, 5.888], [1.637, 9.093, 10.82], [4.804, 6.107, 11.964], [9.041, 5.819, 9.492], [5.395, 11.188, 12.759], [8.694, 13.362, 1.133], [2.612, 8.371, 4.373]]}}, "structure_as_vasp_had_left_it": {"cubic_cell_side_angstrom": 14.834, "positions_angstrom": {"Ge": [[9.649, 14.538, 9.362], [14.696, 3.39, 8.84], [8.851, 8.581, 7.46], [12.703, 10.512, 2.744], [9.968, 8.797, 4.085], [5.28, 1.41, 4.218], [1.399, 4.595, 1.097], [3.567, 4.664, 3.387], [3.458, 14.219, 6.728], [7.538, 14.042, 12.144], [7.7, 4.023, 0.18], [12.969, 6.314, 14.573], [2.589, 12.179, 4.212], [14.611, 4.006, 12.727], [8.268, 6.629, 13.429]], "Se": [[10.07, 1.019, 7.433], [1.293, 2.95, 14.237], [3.932, 9.817, 1.227], [10.351, 9.876, 6.206], [10.24, 12.328, 8.598], [3.347, 5.813, 5.457], [11.296, 4.957, 10.395], [7.054, 10.226, 2.773], [2.134, 9.208, 6.694], [8.816, 2.919, 8.039], [1.271, 10.539, 3.182], [12.452, 4.185, 13.651], [13.776, 7.555, 12.697], [10.769, 11.313, 10.607], [6.308, 9.809, 0.607], [2.756, 8.606, 14.504], [12.981, 3.056, 4.194], [6.667, 9.528, 7.314], [2.085, 0.343, 10.265], [6.788, 7.749, 11.917], [1.472, 13.089, 6.146], [10.824, 3.2, 5.001], [4.424, 11.034, 5.172], [13.502, 10.607, 8.215], [13.177, 11.045, 10.487], [2.833, 14.002, 2.642], [9.586, 13.011, 4.842], [7.658, 8.22, 3.907], [9.119, 0.845, 13.004], [13.391, 8.304, 7.98], [13.066, 12.8, 3.349], [10.353, 10.4, 2.392], [3.936, 14.284, 9.064], [0.794, 6.145, 12.377], [3.431, 5.862, 1.326], [5.706, 3.64, 3.428], [5.061, 14.598, 2.472], [3.471, 1.6, 5.764], [7.306, 1.022, 5.387], [5.571, 7.585, 8.075], [5.412, 13.064, 5.966], [11.097, 7.444, 0.644], [14.522, 6.18, 1.54], [1.896, 4.561, 8.739], [8.679, 4.34, 12.869], [1.72, 3.21, 3.037], [14.321, 2.392, 11.015], [7.921, 11.771, 12.704], [5.681, 2.754, 0.118], [5.191, 4.838, 9.981], [7.303, 6.299, 0.759], [13.048, 4.821, 7.784], [0.889, 7.696, 7.989], [9.334, 3.014, 1.601], [9.723, 8.393, 9.696], [13.858, 10.659, 0.641], [5.281, 14.532, 12.776], [11.895, 13.145, 5.34], [11.94, 10.991, 14.139], [0.48, 13.508, 10.515], [8.832, 6.269, 6.774], [10.114, 8.117, 13.389], [2.33, 10.362, 12.912], [13.466, 8.929, 4.345], [9.227, 14.598, 3.135], [7.358, 14.56, 9.839], [5.38, 10.646, 10.207]], "Te": [[5.994, 5.895, 6.215], [14.808, 1.276, 7.307], [13.43, 14.34, 8.824], [3.251, 3.35, 10.693], [5.665, 2.237, 12.458], [3.003, 11.219, 9.542], [6.413, 2.214, 7.484], [9.407, 4.744, 3.522], [11.816, 6.971, 3.813], [11.081, 0.64, 11.286], [10.931, 13.333, 14.28], [14.453, 4.676, 5.645], [1.724, 9.054, 10.68], [4.794, 6.245, 12.128], [9.232, 5.851, 9.593], [5.337, 11.198, 12.758], [8.675, 13.2, 1.058], [2.481, 8.424, 4.241]]}}, "notes_on_the_results": {"why_null": "Values of youngs_modulus_gpa, bulk_modulus_gpa and shear_modulus_gpa that aren't known to be sound are left out."}, "run_times": ["melt and quench on a learned NEP in LAMMPS, and an anneal on PET-MAD-S 1.6, 6 runs (100 atoms): 627 to 666 s each on 4 vCPUs (Intel Xeon).", "r²SCAN+rVV10 relaxation in our DFT code, 6 runs (100 atoms): 144 to 644 s each on 8 vCPUs (Intel Xeon).", "r²SCAN optical spectrum and HSE06 levels in our DFT code, 6 runs (100 atoms): 134 to 273 s each on 16 vCPUs (AMD EPYC, Intel Xeon)."]}